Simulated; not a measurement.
{"formula": "C14H6CaCuN2O8", "space_group": "P2_1/c", "property": "electric field gradients and quadrupole couplings", "method": {"name": "r²SCAN+rVV10", "program": "dft", "known_error": "In our tests on 74 crystals, none a known magnet or with a U, 83 quadrupole couplings lay typically 10% from the measured ones, but small ones can be far off, and in four salts with nearly degenerate d orbitals Fe's Mössbauer splittings were mostly 1.6 to 3 times too large."}, "notes": ["The gradients are for atoms at rest. Vzz is the tensor's principal value of largest size. A coupling is the size of eQVzz/h, for the isotope's tabulated quadrupole moment Q (Stone, IAEA, INDC(NDS)-0833, 2021). A site's number counts its element's sites in the structure's order.", "The gradients are those of the magnetic state, whose order, uneven filling of the orbitals or slight distortion can give a site a gradient or an asymmetry that the structure's symmetry forbids. Where it makes a site's atoms differ, the largest is given. An NQR line leaves out the hyperfine field of that order, which would split it.", "Our tests had no ²H, and no ¹⁴N in a molecule. Where water or a CH₃, NH₃ or NH₄ group turns, a measured coupling is an average, and can be far smaller.", "The remaining notes are on the crystal's structure and ground state.", "r²SCAN binds monovalent Cu in oxides too weakly against divalent Cu and the metal, by about 0.1 eV for each Cu atom in our test against measurement. So it makes Cu₂O unstable against CuO and Cu, though the real one is stable.", "Without a U, the gap in r²SCAN+rVV10 of a compound with moments on an open d shell can be several times too narrow.", "r²SCAN+rVV10 can choose the wrong magnetic order, or give one to a crystal that really has none."], "caution": "Some of these results are doubtful; see the notes after them.", "values": {"sites": {"Ca": {"Vzz_1e21_V_per_m2": -2.11, "asymmetry": 0.38, "isotope": "43Ca", "quadrupole_coupling_size_MHz": 2.08, "highest_NQR_line_MHz": 0.44}, "Cu": {"Vzz_1e21_V_per_m2": 4.61, "asymmetry": 0.84, "Vzz_axis": "towards a neighbouring O", "isotope": "63Cu", "quadrupole_coupling_size_MHz": 24.5, "highest_NQR_line_MHz": 13.6}, "C1": {"Vzz_1e21_V_per_m2": 3.64, "asymmetry": 0.29}, "C2": {"Vzz_1e21_V_per_m2": 3.23, "asymmetry": 0.11}, "C3": {"Vzz_1e21_V_per_m2": 2.41, "asymmetry": 0.99}, "C4": {"Vzz_1e21_V_per_m2": 4.37, "asymmetry": 0.09}, "C5": {"Vzz_1e21_V_per_m2": 3.5, "asymmetry": 0.09}, "C6": {"Vzz_1e21_V_per_m2": 2.95, "asymmetry": 0.13}, "C7": {"Vzz_1e21_V_per_m2": 3.31, "asymmetry": 0.86}, "O1": {"Vzz_1e21_V_per_m2": -13.7, "asymmetry": 0.38, "isotope": "17O", "quadrupole_coupling_size_MHz": 8.46, "highest_NQR_line_MHz": 2.47}, "O2": {"Vzz_1e21_V_per_m2": -12.9, "asymmetry": 0.5, "isotope": "17O", "quadrupole_coupling_size_MHz": 7.99, "highest_NQR_line_MHz": 2.29}, "O3": {"Vzz_1e21_V_per_m2": 9.76, "asymmetry": 0.77, "isotope": "17O", "quadrupole_coupling_size_MHz": 6.04, "highest_NQR_line_MHz": 1.66}, "O4": {"Vzz_1e21_V_per_m2": -13.7, "asymmetry": 0.46, "isotope": "17O", "quadrupole_coupling_size_MHz": 8.46, "highest_NQR_line_MHz": 2.44}, "N": {"Vzz_1e21_V_per_m2": -5.67, "asymmetry": 0.09, "isotope": "14N", "quadrupole_coupling_size_MHz": 2.8, "highest_NQR_line_MHz": 2.17}, "H1": {"Vzz_1e21_V_per_m2": 2.76, "asymmetry": 0.04, "isotope": "2H", "quadrupole_coupling_size_MHz": 0.191, "highest_NQR_line_MHz": 0.145}, "H2": {"Vzz_1e21_V_per_m2": 2.78, "asymmetry": 0.02, "isotope": "2H", "quadrupole_coupling_size_MHz": 0.192, "highest_NQR_line_MHz": 0.145}, "H3": {"Vzz_1e21_V_per_m2": 2.78, "asymmetry": 0.04, "isotope": "2H", "quadrupole_coupling_size_MHz": 0.192, "highest_NQR_line_MHz": 0.146}}}, "structure": {"cell": {"a": 4.845, "b": 15.169, "c": 9.469, "beta": 105.25}, "sites": [["Ca", "2a", 0, 0, 0], ["Cu", "2d", 0.5, 0, 0.5], ["C", "4e", 0.1515, 0.0199, 0.6792], ["C", "4e", 0.1823, 0.1856, 0.7264], ["C", "4e", 0.2598, 0.1109, 0.6622], ["C", "4e", 0.2806, 0.2331, 0.192], ["C", "4e", 0.4404, 0.642, 0.4456], ["C", "4e", 0.4605, 0.2294, 0.0991], ["C", "4e", 0.4645, 0.6923, 0.9574], ["O", "4e", 0.0268, 0.5089, 0.7489], ["O", "4e", 0.2285, 0.6411, 0.499], ["O", "4e", 0.2431, 0.5414, 0.1114], ["O", "4e", 0.4176, 0.0762, 0.0735], ["N", "4e", 0.4327, 0.1151, 0.5722], ["H", "4e", 0.0432, 0.1795, 0.7989], ["H", "4e", 0.2181, 0.1721, 0.2346], ["H", "4e", 0.3246, 0.6915, 0.0297]], "relaxed_in": "r²SCAN+rVV10", "starting_structure": "a measured one from the Crystallography Open Database"}, "ground_state": {"method": "r²SCAN+rVV10", "program": "dft", "energy_above_hull_meV_per_atom": 191, "magnetic_order": "ferromagnetic", "kind_of_order_is_decided_in_this_method": false}, "notes_on_the_results": {"notes": ["By Löwdin's projections, Cu's d orbitals hold 9.30 electrons, and dxy + dx²−y² − (dxz + dyz)/2 − dz² is +0.27, with z along the axis of Vzz. These counts move charge from anions to cations, so they compare only between sites with like neighbours, and to about 0.03 electron. A positive imbalance makes Vzz more positive, but uneven p orbitals, which aren't counted, often outweigh it.", "Where the asymmetry is near 1, Vzz's sign and axis say little.", "The remaining notes are on the crystal's structure and ground state.", "The magnetic order is undecided, since the lowest states are too close to rank with confidence."]}, "run_times": {"this_property": ["r²SCAN+rVV10 single point with electric field gradients (64 atoms, 64 k-points, spin-polarised): 96 s on 16 vCPUs (AMD EPYC).", "r²SCAN+rVV10 single point (64 atoms, 64 k-points, spin-polarised): 2.7 min on 16 vCPUs (AMD EPYC).", "Together these used 69 vCPU-minutes."]}}